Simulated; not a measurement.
{"formula": "ZnAl2Te4", "space_group": "I-4", "property": "point defect", "of": {"defect": "interstitial Al"}, "method": {"name": "HSE06 supercell at one k-point, with the atoms held where r²SCAN+rVV10 left them after a search in PBEsol, and corrected for its size", "program": "VASP 6.6.1, with our DFT code for the band gap and the permittivities, and pydefect 0.10.1 for the correction", "known_error": "This sort of defect wasn't checked systematically, but donors' levels deeper than 0.1 eV were 0.3 eV from measured ones on average, and anion vacancies' 0.5 eV."}, "notes": ["Charges from +3 to −1 were calculated, in a supercell of 56 atoms whose images lie 12.0 Å apart. There, at one mean-value k-point, away from Γ, VASP relaxed twelve defect structures with PBEsol, and then, with r²SCAN+rVV10, the best at each charge that the defect held. A relaxation stops, often at its first step in the second functional, once it is predicted to gain under 4 meV more in the first or 8 meV in the second, and that gain is counted. One that runs out of steps may have up to 50 meV left. The size correction (after Kumagai and Oba) uses a static permittivity of 9.6 to 9.8 by axis.", "Each charge's spin was chosen at a k-point that splits degenerate levels, and in PBEsol unless another came close there, so a higher one may be the true one. Only its likeliest places were calculated, so a lower one may have been missed. Only the nearest neighbours are listed, so longer bonds may be left out.", "The remaining notes are on the crystal's structure and ground state.", "The gap in r²SCAN+rVV10 is typically 20 to 30% too narrow, by our tests.", "With spin–orbit coupling a gap in r²SCAN+rVV10 is usually too narrow, so it needn't be nearer the real one than the gap without."], "caution": "Some of these results are doubtful; see the notes after them.", "structure": {"cell": {"a": 6, "c": 11.829}, "sites": [["Zn", "2a", 0, 0, 0], ["Al", "2b", 0, 0, 0.5], ["Al", "2c", 0, 0.5, 0.25], ["Te", "8g", 0.2349, 0.2617, 0.6328]], "relaxed_in": "r²SCAN+rVV10", "starting_structure": "a calculated one from the Materials Project"}, "values": {"host_band_gap_eV": 2.44, "stable_charges": [3, 1, 0, -1], "transition_levels": [{"charges": "+3/+1", "above_valence_band_eV": 1.2, "below_conduction_band_eV": 1.24}, {"charges": "+1/0", "above_valence_band_eV": null, "below_conduction_band_eV": null}, {"charges": "0/-1", "above_valence_band_eV": null, "below_conduction_band_eV": null}]}, "ground_state": {"method": "r²SCAN+rVV10", "program": "our DFT code", "energy_above_hull_meV_per_atom": 0, "magnetic_order": "none"}, "notes_on_the_results": {"notes": ["VASP then ran HSE06 on five of the defect's structures and on the perfect cell, with the atoms held. Those are the states that were stable in r²SCAN or might become so, and the hybrid hasn't tested any other charge. The valence-band top is the perfect cell's highest level, moved by r²SCAN's step from its k-point to the true top, and the gap of 2.4 eV is HSE06's by our DFT code. These values leave out spin–orbit coupling, which narrows the ground state's gap by 0.27 eV.", "A carrier that is widely spread in r²SCAN isn't shown to be localised in the hybrid. In so small a cell its exchange with itself and the size correction then make its level too deep, so that isn't settled.", "As the Fermi level rises through the gap, the defect's charge goes from +3 to +1, then 0, then −1. (+3/+1) lies 1.20 eV above the valence-band top and 1.24 eV below the conduction-band bottom. It takes more than one electron at once (negative U), and there the charge +2 lies 0.45 eV higher. (+1/0) isn't settled, and came out 2.16 eV above the valence-band top and 0.28 eV below the conduction-band bottom. (0/−1) isn't settled, and came out 2.41 eV above the valence-band top and 0.04 eV below the conduction-band bottom.", "Counting from the valence-band top, the study from r²SCAN+rVV10's energies, in the same gap, has (+3/+1) at 1.18 eV; (+1/0) at 2.23 eV; (0/−1) at 2.23 eV.", "At a charge of +3, it has 4 Te at 2.62 Å. At a charge of +1, it has 3 Te at 2.73 to 2.81 Å, 2 Al at 2.83 to 2.87 Å and 1 Zn at 2.97 Å. At a charge of 0, with one unpaired electron and 38% of the atoms' spin on two Al and two Te, it has 2 Al at 2.65 to 2.80 Å, 3 Te at 2.75 to 2.87 Å and 1 Zn at 2.95 Å. At a charge of −1, it has 2 Al at 2.52 to 2.58 Å, 3 Te at 2.73 to 3.04 Å and 1 Zn at 2.92 Å.", "HSE06 often makes so wide a gap too narrow, by a few tenths of an eV or, in the widest, by over 2 eV, so levels may lie further from one edge or both than is given, and one just inside the true gap may be missed."]}, "run_times": {"this_property": ["Our DFT code, r²SCAN single point, 2 runs (7 atoms): 8 s (4×4×4 k-mesh) and 13 s (200 k-points) on 4 vCPUs (AMD EPYC).", "Our DFT code, r²SCAN single point with band energies, 3 runs (7 atoms): from 8 s (5×5×5 k-mesh, bands at 4 k-points) to 15 s (4×4×4 k-mesh, bands at 62 k-points) on 4 vCPUs (AMD EPYC), summing to 37 s.", "Our DFT code, HSE06 single point with band energies (7 atoms, 4×4×4 k-mesh, bands at 2 k-points): 48 s on 16 vCPUs (AMD EPYC).", "Our DFT code, r²SCAN DFPT Γ-point phonons, permittivity and Born charges with their ground state (7 atoms, 75 k-points, 7×7×7 k-mesh for the density and further k-points of its own for the field's response): 44 s on 16 vCPUs (AMD EPYC).", "pydefect, finite-size charge corrections, 20 runs: 2 to 3 s each on 4 vCPUs, summing to 49 s.", "Its runs, timed or not, include those on the perfect crystal, and the semilocal search for the defect's structures."]}}